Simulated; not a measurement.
{"material": "amorphous SiO₂/largely crystalline HfO₂ with an oxide layer of Ho", "family": "dipole layers between amorphous silica and largely crystalline hafnia", "design": {"dopant": "Ho", "codopant": null, "share": 50}, "added_cations_1e14_per_cm2": {"Ho": 7.26}, "method": "Learned potentials made this structure. NEP89 quenched the two films, and PET-MAD relaxed them, and then, with every mass set to 25 u, melted the middle of the stack at 5000 K, held it at 3200 K for 4.5 ps, cooled it to 1400 K in 9 ps and then to 100 K, and relaxed it. r²SCAN in our DFT code at 500 eV (PAW, Γ point, dipole correction) then relaxed it for up to 12 steps, towards 0.12 eV/Å. Atoms tagged 0 stayed where the potentials put them, and those tagged 2 moved as one body. The undoped stacks' and crystalline oxides' values were calculated beforehand in our DFT code, with the same PAW files. A threshold shift is the vacuum step of a blank, which is the same stack with a layer of HfO₂, less this stack's. The learned potential is poor for open 4f shells, so it melted Y in place of Ho, and only the DFT relaxation tells the two apart. There Ho is trivalent, with its 4f electrons held in the core, so their levels are left out of the gap.", "check_against_measurements": "This method missed its check: for six elements, differences between mean shifts were 0.32 V off, where 0.25 was allowed and predicting no change gives 0.44. That supports a large change's direction, and not its size. The other quantities are unchecked. No measured shift was compared for Ho.", "limits": "There is no silicon channel, gate metal or fixed charge, and the layer was put at the interface by hand. The potentials have no explicit long-range electrostatics. PET-MAD's energies favour large dipoles more than r²SCAN's do, so it probably exaggerates differences between layers. The slab's free faces can set its gap. The melt's height is fixed by an assumed volume for each oxide, which the added thickness mostly repeats.", "note": "This is one small glass. Its step scatters from glass to glass by 0.6 to 1.2 V, depending on the layer, so only the mean of many is a prediction. A state's shares are as our DFT code divides it among the atoms, and another division would give other shares.", "caution": "Some of these results are doubtful; see the notes after them.", "zero_of_the_shifts": "The blank only adds HfO₂ to HfO₂, which should shift nothing, yet its vacuum step lies 0.26 ± 0.05 V from that of the stack with no layer, for an unknown cause. So the zero of these shifts is unsure by about that much, and those from the blank were mostly more negative than the measured ones.", "threshold_shift_of_all_cells_V": {"mean": -0.288, "standard_error": 0.065, "cells": 128, "mean_from_the_stack_with_no_layer": -0.023}, "r2SCAN": {"vacuum_step_hafnia_less_silica_eV": -0.558, "slab_gap_eV": 4.357, "highest_filled_state_shares": {"O": 0.95, "Si": 0.0, "Hf": 0.04, "Ho": 0.0}, "lowest_empty_state_shares": {"O": 0.65, "Si": 0.09, "Hf": 0.04, "Ho": 0.22}, "threshold_shift_V": -0.718, "largest_force_left_eV_per_angstrom": 1.032, "dopants": {"Ho": {"effective_coordination_number": 4.96, "oxygen_bond_angstrom": 2.239, "share_of_its_oxygens_on_Si": 0.55, "share_of_its_oxygens_on_Hf": 0.52}}, "Si_O_Si_bridges": 40, "oxygens_on_one_Si": 16, "O_O_bonds": 0}, "structure_from_the_learned_potentials": {"cell_angstrom": [10.5, 10.5, 29.0], "elements": "O O O O O O Si O Si Si Si O O O O O Si Si Si O O O O O O Si Si Si O O O Si O O O O Si O O O O Si O O O O Si Si O O Si Si O O Si O O O O O Si Si Si Si O O O Si O O O Si O O Hf O O Hf Hf Hf O O O Hf O O O O Hf O O O Hf O O Hf O O O O Hf O Hf O O Hf O O O O O O Hf Hf Hf O Hf Hf O O O Hf Hf O Hf O O O Hf O Hf O O O O O O O O Hf Hf O O Hf O O Ho Ho O O Ho O Ho O O Ho Ho O O Ho Ho O O O", "tags": "01000110010010111010110110011101111010000110111101110000110000011010101022221112112112212212212122211122122221112211111112221112121121212122221111111111111111111111", "positions_angstrom": [[2.609, 7.785, 8.167], [8.718, 3.522, 13.512], [5.663, 5.964, 8.384], [4.306, 8.141, 6.219], [8.296, 1.01, 6.055], [7.71, 1.476, 15.355], [7.771, 0.628, 11.336], [8.242, 5.737, 7.379], [5.286, 4.387, 8.318], [4.348, 3.538, 13.08], [10.488, 8.053, 6.333], [6.395, 3.799, 7.308], [3.727, 2.768, 11.782], [2.153, 3.563, 5.599], [5.154, 3.74, 9.793], [0.983, 9.661, 9.565], [5.409, 5.758, 15.897], [8.825, 5.439, 5.892], [1.242, 8.121, 9.046], [3.838, 4.085, 7.656], [4.29, 1.281, 9.634], [0.962, 5.997, 12.914], [0.274, 1.742, 5.888], [7.683, 4.877, 11.557], [3.939, 5.092, 13.094], [6.728, 1.001, 6.386], [0.624, 3.317, 6.133], [1.788, 9.034, 13.838], [7.789, 6.818, 9.659], [9.171, 0.129, 10.64], [6.477, 1.127, 8.013], [5.552, 0.394, 9.127], [0.298, 1.254, 16.222], [6.51, 0.088, 10.428], [6.79, 6.25, 16.62], [6.797, 8.0, 7.403], [0.925, 3.318, 9.298], [1.538, 8.068, 5.815], [9.853, 0.628, 8.083], [2.889, 5.972, 6.143], [6.051, 10.086, 5.962], [0.443, 7.187, 11.88], [2.523, 3.323, 9.584], [4.785, 4.361, 5.239], [1.258, 8.209, 15.157], [0.214, 4.244, 10.397], [3.892, 2.754, 10.178], [10.39, 0.378, 9.57], [9.567, 6.902, 5.595], [0.586, 1.798, 9.873], [7.494, 0.01, 14.536], [7.841, 6.497, 11.246], [9.976, 4.324, 5.563], [4.895, 9.647, 8.283], [7.15, 6.618, 8.196], [6.222, 2.207, 5.402], [6.644, 7.251, 11.977], [1.172, 7.203, 10.403], [7.487, 4.775, 5.13], [0.604, 3.731, 7.687], [3.409, 4.463, 6.122], [5.507, 8.925, 6.965], [6.265, 3.812, 5.688], [7.496, 3.498, 12.404], [0.841, 8.598, 12.578], [0.049, 7.833, 7.984], [7.791, 2.264, 11.372], [2.859, 7.511, 6.583], [9.345, 6.927, 11.744], [9.984, 9.557, 5.984], [7.625, 0.165, 12.894], [9.77, 0.587, 6.476], [8.887, 3.627, 21.856], [1.894, 8.878, 21.863], [7.138, 10.292, 22.342], [3.638, 1.232, 23.87], [0.133, 7.494, 19.988], [3.622, 0.863, 18.451], [1.932, 3.408, 19.731], [5.389, 2.379, 23.444], [0.142, 4.754, 20.181], [5.408, 4.992, 18.436], [3.643, 8.923, 23.822], [2.009, 1.623, 15.226], [3.767, 5.77, 16.374], [1.891, 6.156, 22.054], [7.14, 6.482, 23.866], [1.873, 4.766, 18.216], [7.139, 5.041, 22.34], [1.89, 3.628, 21.859], [5.305, 10.064, 18.043], [5.392, 3.625, 21.857], [3.639, 10.291, 22.345], [8.928, 4.694, 18.188], [8.889, 8.876, 21.86], [7.296, 5.973, 18.488], [0.141, 6.482, 23.868], [5.388, 0.904, 22.056], [7.14, 1.233, 23.866], [1.906, 10.032, 18.229], [0.192, 6.006, 18.499], [3.581, 4.778, 20.197], [8.888, 2.379, 23.441], [3.641, 3.674, 23.816], [3.606, 7.504, 20.06], [1.892, 7.627, 23.446], [1.89, 0.906, 22.055], [0.139, 1.234, 23.868], [3.641, 6.48, 23.866], [3.554, 0.744, 16.253], [5.931, 10.282, 14.977], [8.989, 7.285, 18.12], [0.14, 10.293, 22.344], [3.64, 5.041, 22.34], [8.919, 8.669, 19.73], [3.669, 10.07, 20.135], [5.435, 3.437, 19.72], [3.569, 6.091, 18.524], [7.23, 4.765, 20.218], [8.477, 9.366, 15.057], [3.72, 2.276, 19.919], [5.39, 7.628, 23.442], [1.89, 2.379, 23.444], [0.139, 8.924, 23.819], [5.294, 8.687, 19.649], [1.838, 7.29, 18.147], [7.156, 2.298, 19.854], [8.89, 0.903, 22.054], [1.868, 8.644, 19.742], [5.388, 8.876, 21.857], [0.253, 0.852, 18.415], [7.191, 10.001, 20.125], [5.39, 6.153, 22.051], [0.123, 10.048, 20.166], [7.137, 8.925, 23.816], [0.179, 2.23, 19.924], [7.14, 3.676, 23.818], [7.039, 7.544, 19.724], [0.137, 3.675, 23.815], [0.139, 5.043, 22.341], [8.89, 7.628, 23.445], [8.89, 6.155, 22.054], [0.944, 3.425, 14.628], [8.92, 3.359, 19.741], [5.723, 4.245, 15.461], [9.032, 2.099, 17.969], [9.383, 2.874, 15.848], [1.773, 5.843, 15.215], [0.057, 6.062, 16.354], [4.818, 7.654, 17.891], [9.799, 8.332, 16.311], [3.709, 2.663, 14.32], [0.143, 4.015, 12.505], [1.708, 0.157, 13.989], [3.344, 8.577, 13.686], [4.752, 7.084, 12.866], [4.582, 8.96, 16.076], [1.966, 2.083, 18.097], [5.289, 7.081, 14.881], [5.432, 2.137, 15.663], [7.23, 0.768, 18.345], [5.358, 2.166, 17.892], [9.19, 9.873, 18.026], [5.993, 3.273, 13.014]]}, "structure_after_r2SCAN": {"cell_angstrom": [10.5, 10.5, 29.0], "elements": "O O O O O O Si O Si Si Si O O O O O Si Si Si O O O O O O Si Si Si O O O Si O O O O Si O O O O Si O O O O Si Si O O Si Si O O Si O O O O O Si Si Si Si O O O Si O O O Si O O Hf O O Hf Hf Hf O O O Hf O O O O Hf O O O Hf O O Hf O O O O Hf O Hf O O Hf O O O O O O Hf Hf Hf O Hf Hf O O O Hf Hf O Hf O O O Hf O Hf O O O O O O O O Hf Hf O O Hf O O Ho Ho O O Ho O Ho O O Ho Ho O O Ho Ho O O O", "tags": "01000110010010111010110110011101111010000110111101110000110000011010101022221112112112212212212122211122122221112211111112221112121121212122221111111111111111111111", "positions_angstrom": [[2.609, 7.785, 8.167], [8.597, 3.44, 13.302], [5.663, 5.964, 8.384], [4.306, 8.141, 6.219], [8.296, 1.01, 6.055], [7.642, 1.504, 15.216], [7.804, 0.689, 11.151], [8.242, 5.737, 7.379], [5.286, 4.387, 8.318], [4.333, 3.775, 12.808], [10.488, 8.053, 6.333], [6.395, 3.799, 7.308], [3.628, 2.802, 11.706], [2.153, 3.563, 5.599], [5.147, 3.719, 9.772], [1.062, 9.729, 9.488], [5.478, 5.987, 15.261], [8.825, 5.439, 5.892], [1.252, 8.175, 9.016], [3.838, 4.085, 7.656], [4.262, 1.277, 9.59], [1.18, 6.168, 12.812], [0.274, 1.742, 5.888], [7.804, 4.897, 11.43], [4.12, 5.32, 12.506], [6.728, 1.001, 6.386], [0.624, 3.317, 6.133], [1.968, 9.463, 13.385], [7.867, 6.869, 9.607], [9.196, 0.098, 10.546], [6.477, 1.127, 8.013], [5.531, 0.405, 9.105], [0.242, 1.269, 15.674], [6.51, 0.065, 10.358], [6.855, 6.502, 15.945], [6.797, 8.0, 7.403], [0.922, 3.337, 9.281], [1.538, 8.068, 5.815], [9.853, 0.628, 8.083], [2.889, 5.972, 6.143], [6.051, 10.086, 5.962], [0.549, 7.353, 11.865], [2.518, 3.328, 9.488], [4.785, 4.361, 5.239], [1.804, 8.912, 14.886], [0.217, 4.313, 10.319], [3.853, 2.748, 10.126], [10.436, 0.41, 9.544], [9.567, 6.902, 5.595], [0.58, 1.838, 9.862], [7.446, 0.085, 14.292], [7.928, 6.542, 11.185], [9.976, 4.324, 5.563], [4.895, 9.647, 8.283], [7.15, 6.618, 8.196], [6.222, 2.207, 5.402], [6.796, 7.338, 11.911], [1.227, 7.312, 10.383], [7.487, 4.775, 5.13], [0.604, 3.731, 7.687], [3.409, 4.463, 6.122], [5.507, 8.925, 6.965], [6.265, 3.812, 5.688], [7.441, 3.463, 12.152], [0.731, 8.815, 12.507], [0.049, 7.833, 7.984], [7.783, 2.326, 11.03], [2.859, 7.511, 6.583], [9.49, 6.789, 11.72], [9.984, 9.557, 5.984], [7.715, 0.385, 12.713], [9.77, 0.587, 6.476], [9.018, 3.906, 21.201], [2.025, 9.157, 21.208], [7.268, 10.57, 21.687], [3.768, 1.511, 23.216], [0.242, 7.774, 19.354], [3.725, 1.106, 17.853], [2.02, 3.696, 19.038], [5.52, 2.658, 22.789], [0.274, 5.04, 19.505], [5.553, 5.278, 17.865], [3.774, 9.202, 23.167], [1.996, 1.866, 14.898], [3.904, 5.902, 15.859], [2.021, 6.435, 21.399], [7.271, 6.761, 23.211], [1.945, 5.011, 17.432], [7.27, 5.32, 21.685], [2.021, 3.907, 21.204], [5.378, 10.342, 17.455], [5.523, 3.904, 21.202], [3.77, 10.57, 21.69], [9.071, 4.901, 17.45], [9.02, 9.155, 21.205], [7.448, 6.234, 17.776], [0.272, 6.761, 23.213], [5.519, 1.183, 21.401], [7.27, 1.512, 23.211], [2.019, 10.284, 17.636], [0.295, 6.316, 17.847], [3.638, 5.052, 19.533], [9.019, 2.658, 22.786], [3.772, 3.952, 23.161], [3.754, 7.77, 19.468], [2.022, 7.906, 22.791], [2.021, 1.184, 21.4], [0.27, 1.512, 23.214], [3.772, 6.759, 23.212], [3.646, 0.964, 15.682], [5.847, 10.421, 14.503], [9.122, 7.549, 17.482], [0.27, 10.572, 21.689], [3.771, 5.32, 21.685], [9.004, 8.913, 19.094], [3.777, 10.341, 19.52], [5.546, 3.694, 19.078], [3.696, 6.361, 17.916], [7.423, 5.052, 19.541], [8.441, 9.443, 14.758], [3.776, 2.564, 19.254], [5.521, 7.907, 22.787], [2.02, 2.658, 22.789], [0.27, 9.203, 23.164], [5.414, 8.95, 19.013], [1.982, 7.545, 17.58], [7.246, 2.571, 19.215], [9.02, 1.182, 21.399], [2.002, 8.894, 19.142], [5.519, 9.155, 21.202], [0.347, 1.066, 17.87], [7.308, 10.255, 19.488], [5.521, 6.432, 21.396], [0.253, 10.312, 19.559], [7.268, 9.203, 23.161], [0.34, 2.514, 19.314], [7.27, 3.954, 23.163], [7.139, 7.803, 19.017], [0.267, 3.954, 23.16], [0.27, 5.322, 21.686], [9.021, 7.907, 22.79], [9.021, 6.434, 21.399], [0.77, 3.634, 14.343], [9.028, 3.635, 19.111], [5.81, 4.477, 14.817], [9.136, 2.295, 17.488], [9.36, 2.963, 15.429], [1.917, 5.619, 14.934], [0.263, 6.534, 15.735], [4.881, 7.925, 17.256], [10.111, 8.722, 15.754], [3.57, 3.208, 14.151], [-0.188, 4.491, 12.329], [1.834, 0.587, 13.412], [3.364, 8.928, 12.859], [4.724, 7.367, 12.31], [4.388, 9.159, 15.516], [2.037, 2.339, 17.322], [5.146, 7.32, 14.314], [5.446, 2.318, 15.143], [7.315, 1.011, 17.715], [5.447, 2.438, 17.293], [9.313, 10.124, 17.46], [5.922, 3.202, 12.681]]}, "notes_on_the_results": {"known_limit": "Where our DFT code holds a lanthanide's 4f shell in the core, it uses pslibrary's PAW files with an added f projector. That projector was set by agreement with VASP, so a repeat in VASP isn't wholly independent. "}, "run_times": ["melt and quench of 2 cells with the learned potential PET-MAD, 64 runs (164 atoms): 2,412 to 5,199 s each on 4 vCPUs (AMD EPYC, Intel Xeon).", "r²SCAN relaxation in our DFT code, 128 runs (164 atoms): 117 to 1,041 s each on 16 vCPUs (AMD EPYC, Intel Xeon).", "HSE06 single point in our DFT code, 4 runs (164 atoms): 493 to 879 s each on 16 vCPUs (AMD EPYC, Intel Xeon)."]}